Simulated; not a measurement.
{"title": "HBr splitting its H–Br bond, from starts over Al and O, on bare α-Al₂O₃(0001)", "sort": "an etchant's dissociation", "process": "chemical etching, by neutral molecules or atoms in a vacuum, with no ions, light or solvent", "equation": "the surface + HBr(g) → Br (on 1 Al) + H (on 1 O), with the surface's O84–Al140 and O91–Al140 formed", "notation": "A star marks an atom that is bound to the rest of the solid, a dot a dangling bond, and (g) one molecule or atom in the gas.", "surface": "bare α-Al₂O₃(0001).", "molecules": ["HBr, hydrogen bromide"], "series": [{"series": "A molecule parts over two of the surface's atoms (the proton's relay: none; the surface: bare α-Al₂O₃(0001); the atoms to which its halves are drawn: Al and O)", "what_changes": "the etchant", "here": "HBr"}, {"series": "A molecule parts over two of the surface's atoms (the etchant: HBr; the proton's relay: none; the atoms to which its halves are drawn: a cation and O)", "what_changes": "the surface and its site", "here": "bare α-Al₂O₃(0001); Al and O"}, {"series": "A molecule parts over two of the surface's atoms (the etchant: HBr; the proton's relay: none; the surface: bare α-Al₂O₃(0001); the atoms to which its halves are drawn: Al and O; the earlier steps' gas: HBr)", "what_changes": "the number of earlier steps on that atom", "here": "0"}], "method": {"slab": "The slab was cut from the bulk crystal, with 4 Al–O₃–Al layers, of which the lowest is held. Its back is bare and relaxed. For this record DFT relaxed all but the 35 held atoms of the slab's 140 (Al₅₆O₈₄), in a periodic cell of 12.58 by 12.58 Å at 120° (1.37 nm²) that is 22.5 Å high.", "dft": "Plane-wave PAW DFT, with a cutoff of 540 eV (around which the plane waves fade out), the Γ point alone, Gaussian smearing of 0.01 eV and a dipole correction. Each gas is one molecule in a box, at the same cutoff. Structures were converged on r²SCAN+rVV10's own forces, to 0.03 eV/Å unless a doubt says otherwise, by our optimiser, in which a learned potential only chooses the next point. Each energy is then a single point with a search for lower electronic states, magnetic ones included. The values in HSE06-D3(BJ), rev-vdW-DF2, RPBE and ωB97M-V are such single points on r²SCAN+rVV10's structures, and not those methods' own minima or saddles. RPBE has no dispersion term, so can put a state that dispersion binds, as it does a large adsorbed molecule, far too high.", "search": "Paths were searched with the potential PET-MAD (PET-MAD-S 1.6, learned from r²SCAN without spin), with D3(BJ) added. From 6 choices of reacting atoms it relaxed 80 poses with the bonds half made, tried to climb from 6 of them to saddles, and drove the bonds from 10 other starts, and found 10 paths, repeats included. The choices were of these sorts: over two bonded atoms; over two atoms that aren't bonded. One of the lowest paths was then tried in DFT. A lower path, or another reaction altogether, may exist. Any barrier between the gas and the path's start wasn't searched for in DFT. Beside those counts, a second search from 26 new starts, with another learned potential, offered DFT no further path.", "zero_point_terms": "They are harmonic, from the vibrations of 9 atoms at and around the reacting bonds, with all the others held."}, "known_errors": ["This sort of step hasn't been checked against measurements. Where 17 saddles from the same search were set against experiments, mostly for small molecules on silicon and metals, r²SCAN+rVV10's energy from the gas was off by 0.38 eV on average (70% of their mean size), and too low in 16.", "In a random 44 steps with a whole barrier, a harder search from another seed moved that by a mean 0.04 eV (3%), and lowered no highest saddle by over 0.05 eV, but in two it found only a barrier 0.3 or 0.5 eV (5 or 48%) higher. Of eight with a partial or stray path, it lowered one by 1.05 eV (75% of those barriers' mean). Of 11 with no barrier, it gave a saddle in one. ", "Energies are electronic ones, extrapolated to no smearing, with no zero-point, thermal or entropy terms and no spin–orbit coupling. They hold for this slab and coverage, and the slab's size wasn't varied for this case."], "reacting_bonds": {"mechanism_searched": "The molecule's Br is drawn towards Al, but may end elsewhere. Its H is drawn towards O, but may end elsewhere.", "site_and_mechanism": "over two bonded atoms", "bonds_to_break": ["Br141–H142"], "pairs_that_the_search_drew_together": ["Al134–Br141", "O113–H142"]}, "outcome": "No barrier was found along this path. DFT followed it downhill to the reacted state. It starts 0.18 eV below the reactants apart, with the gas's nearest atom 3.2 Å from one of the surface's.", "values": [{"quantity": "barrier from the path's start to its end", "definition": "No saddle was found, in r²SCAN+rVV10. The other methods didn't test that.", "eV": {"r²SCAN+rVV10": 0.0}}, {"quantity": "reaction energy", "definition": "The energy of the path's end less that of the reactants apart. It's negative where the step releases energy. The product is the minimum in which this path ends, and may not be the lowest.", "eV": {"r²SCAN+rVV10": -2.14, "HSE06-D3(BJ)": -2.23, "rev-vdW-DF2": -1.9, "RPBE": -1.62, "ωB97M-V": -2.06}, "agreement": "The slab's 4 methods with dispersion agree on the sign, and span 0.33 eV, or 15% of r²SCAN+rVV10's value. RPBE, without dispersion, has the same sign as r²SCAN+rVV10.", "zero_point_term_to_add_eV": {"r²SCAN+rVV10": 0.17}}, {"quantity": "reaction energy to the lowest product found", "definition": "The energy of the same bond's splitting, to the lowest product of a separate search over sites and conformers, which a learned potential proposed and DFT relaxed. No path to that product was calculated. This case's series take this value. Its route or site: over two bonded atoms. In it O121 is bonded to H142, Al134, Al107 and Al100; Al134 is bonded to O132, O113, O121 and Br141; Br141 is bonded to Al134; H142 is bonded to O121.", "eV": {"r²SCAN+rVV10": -2.25, "HSE06-D3(BJ)": -2.31, "rev-vdW-DF2": -2.06, "RPBE": -1.79, "ωB97M-V": -2.21}, "agreement": "The slab's 4 methods with dispersion agree on the sign, and span 0.25 eV, or 11% of r²SCAN+rVV10's value. RPBE, without dispersion, has the same sign as r²SCAN+rVV10."}], "states": {"about": "All of these are r²SCAN+rVV10's, unless a key names another method. An atom's number is its place in the cell, and a bonded neighbour is any atom within about 1.3 times the sum of the covalent radii, which at a saddle can be a mere contact. Energies count from the surface before the step, with any arriving gas far away. Stiff vibrations are the harmonic ones above 1300 cm⁻¹, of the atoms around the reacting bonds alone. A slab's gap and edges are those of the whole thin slab at its k-points, surface states and underside included, so they aren't the material's own. Where a molecule has no bound empty level, its LUMO is a state of its box. The dipole is the whole cell's, and is positive where its positive end is on top.", "in_order": [{"state": "the surface before the step", "is": "a minimum", "bonded_neighbours_Å": {"O113": "Al134 1.69, Al109 1.80, Al99 1.89", "Al134": "O113 1.69, O121 1.69, O132 1.69"}, "bader_charges_e": {"O113": -1.71, "Al134": 2.55}, "gap_eV": {"r²SCAN+rVV10": 5.37, "HSE06-D3(BJ)": 6.18}, "band_edges_from_the_vacuum_eV": {"r²SCAN+rVV10": {"highest_filled": -6.65, "lowest_empty": -1.28}, "HSE06-D3(BJ)": {"highest_filled": -7.37, "lowest_empty": -1.19}}, "dipole_e_Å": 0.01}, {"state": "the arriving gas", "is": "a molecule of HBr", "lengths_Å": {"Br141–H142": 1.42}, "stiff_vibrations_per_cm": [2637], "bonded_neighbours_Å": {"Br141": "H142 1.42", "H142": "Br141 1.42"}, "bader_charges_e": {"Br141": -0.13, "H142": 0.13}, "homo_lumo_gap_eV": {"r²SCAN+rVV10": 6.8, "HSE06-D3(BJ)": 7.31}}, {"state": "the path's start", "is": "no minimum, but the point from which DFT's free relaxation began, as the potential's search placed it", "energy_eV": -0.18, "lengths_Å": {"Br141–H142": 1.42, "Al134–Br141": 4.09, "O113–H142": 3.2}}, {"state": "the path's end", "is": "a minimum", "energy_eV": -2.14, "lengths_Å": {"Br141–H142": 3.29, "Al134–Br141": 2.3, "O113–H142": 2.49}, "stiff_vibrations_per_cm": [3742], "bonded_neighbours_Å": {"O113": "Al134 1.76, Al109 1.79, Al99 1.83", "Al134": "O121 1.74, O132 1.76, O113 1.76, Br141 2.30", "Br141": "Al134 2.30", "H142": "O120 0.97"}, "bader_charges_e": {"O113": -1.72, "Al134": 2.55, "Br141": -0.84, "H142": 0.64, "sum over the atoms from the gas": -0.2}, "gap_eV": {"r²SCAN+rVV10": 4.55, "HSE06-D3(BJ)": 5.17}, "dipole_e_Å": -0.7, "other_bonds_since_the_reactants": "O84–Al140, O91–Al140, O92–Al140 and O120–H142 formed"}]}, "structures": {"about": "Positions in Å of the reacting groups and the atoms that hold them, with the vacuum along +z. The minima and saddles are r²SCAN+rVV10's. The slab is periodic in its plane, so two bonded atoms may be printed a cell apart.", "the path's start": "Al99 2.69 0.52 11.48; Al109 3.59 3.11 11.76; O113 2.47 2.01 12.64; O120 1.52 -0.41 12.63; O121 0.62 4.25 12.63; O132 -0.40 1.53 12.63; Al134 0.90 2.60 12.81; Br141 1.60 1.85 16.76; H142 2.43 1.29 15.75", "the path's end": "Al99 2.71 0.60 11.40; Al109 3.55 3.11 11.77; O113 2.40 1.98 12.55; O120 1.52 -0.47 12.65; O121 0.64 4.19 12.59; O132 -0.36 1.56 12.58; Al134 0.90 2.60 13.24; Br141 1.01 2.34 15.52; H142 1.72 -0.20 13.55"}, "run_times": ["search for the step's paths with the learned potential PET-MAD and D3(BJ) (142 atoms): 741 s on 16 vCPUs (AMD EPYC).", "starts for a second search with the learned potential PET-MAD and D3(BJ) (142 atoms): 312 s on 8 vCPUs (AMD EPYC).", "searches for saddles and their ends with a learned potential, and not DFT (142 atoms): 9 s on one shared H100.", "r²SCAN+rVV10 relaxation, with the learned potential PET-MAD choosing the steps, 4 runs (140 to 142 atoms): 32 to 124 s each on 16 vCPUs (AMD EPYC, Intel Xeon).", "r²SCAN+rVV10 single point, with a search for lower electronic states, 6 runs (140 to 142 atoms): 47 to 100 s each on 16 vCPUs (AMD EPYC, Intel Xeon).", "r²SCAN+rVV10 relaxation of a molecule in the DFT code, with the learned potential PET-MAD choosing the steps (2 atoms): 13 s on 8 vCPUs (AMD EPYC).", "r²SCAN+rVV10 single point of a molecule in the DFT code, with a search for lower electronic states (2 atoms): 16 s on 8 vCPUs (AMD EPYC).", "r²SCAN+rVV10 search for saddles and their ends in the DFT code, with the learned potential PET-MAD choosing the steps (142 atoms): 384 s on 16 vCPUs (AMD EPYC).", "search for the lowest product with the learned potential PET-MAD and D3(BJ) (142 atoms): 540 s on 16 vCPUs (AMD EPYC).", "rev-vdW-DF2 single point, with a search for lower electronic states, 3 runs (140 to 142 atoms): 29 to 48 s each on 16 vCPUs (AMD EPYC).", "RPBE single point, with a search for lower electronic states, 3 runs (140 to 142 atoms): 24 to 44 s each on 16 vCPUs (AMD EPYC, Intel Xeon).", "HSE06-D3(BJ) single point, with a search for lower electronic states (142 atoms): 227 s on 16 vCPUs (Intel Xeon).", "ωB97M-V single point, with a search for lower electronic states (142 atoms): 1,564 s on 16 vCPUs (Intel Xeon).", "rev-vdW-DF2 single point of a molecule in the DFT code, with a search for lower electronic states (2 atoms): 11 s on 8 vCPUs (AMD EPYC).", "RPBE single point of a molecule in the DFT code, with a search for lower electronic states (2 atoms): 6 s on 8 vCPUs (AMD EPYC).", "HSE06-D3(BJ) single point of a molecule in the DFT code, with a search for lower electronic states (2 atoms): 13 s on 8 vCPUs (AMD EPYC).", "ωB97M-V single point of a molecule in the DFT code, with a search for lower electronic states (2 atoms): 33 s on 8 vCPUs (AMD EPYC).", "HSE06-D3(BJ) single point, with a search for lower electronic states, 2 runs (140 to 142 atoms): 15 to 16 s each on one H200.", "ωB97M-V single point, with a search for lower electronic states, 2 runs (140 to 142 atoms): 21 to 24 s each on one H200.", "r²SCAN+rVV10 force constants by finite differences in the DFT code, 2 runs (140 to 142 atoms): 525 to 631 s each on 16 vCPUs (AMD EPYC 9755).", "r²SCAN+rVV10 force constants by finite differences in the DFT code (2 atoms): 20 s on 8 vCPUs (AMD EPYC)."]}